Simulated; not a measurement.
{"formula": "Rb2Np3IrO12", "space_group": "R-3m", "property": "relaxed structure and formation energy", "method": {"name": "r²SCAN", "program": "dft", "known_error": "On compounds of Pa to Cm in our tests, with or without rVV10, it missed over 50 measured formation enthalpies by 0.07 to 0.08 eV per atom and 147 volumes by 2.2% on average."}, "notes": ["A learned potential took the relaxation's first steps, and DFT finished it. No distortion of lower symmetry was looked for, except any that an order of spins or orbitals brings, so the crystal may be unstable against one.", "The values with spin–orbit coupling rest on a further run, with no atom moved and the spins started along c. All the others leave it out. With Pa to Cm we haven't tested the coupling's effect on the formation energy against measurement, and it can differ much between functionals and between programs.", "The hull is built from a list of measured and predicted phases of these elements, in the same method. Most of those were relaxed by a learned potential and then loosely by DFT, which in a few left the potential's cell as it was.", "In our tests the cohesive energies of 22 transition metals missed by 0.4 eV per atom on average, and a compound carries its elements' errors in proportion.", "In our tests the cohesive energies of Th to Cm missed by up to 1 eV per atom.", "The states at the Fermi level are averaged over about 0.1 eV.", "A label such as O1 counts that element's sites, in the structure's order.", "The formation energy is relative to bcc Rb, α-Np, fcc Ir and O₂ molecules.", "Our list of phases has no other structure of this formula, so none was compared.", "A partly filled 5f shell has several states in r²SCAN, and a calculation can end in one that is up to 0.1 eV per atom above the lowest, with another gap and another ranking of the magnetic orders.", "The moments on neptunium are the spins alone, without the orbital moment, which opposes the spin and is usually as large or larger. The real moments on neptunium, and their order, may be quite different, or they may vanish.", "Neptunium has no stable isotope, so this crystal is radioactive.", "Without a U, r²SCAN can turn an insulating oxide or halide with moments into a metal.", "The magnetic orders were compared without spin–orbit coupling, which is strong on Ir, and can change which is lowest.", "r²SCAN can give a metal moments that are too large, or that the real one lacks, and can choose the wrong order."], "caution": "Some of these results are doubtful; see the notes after them.", "structure": {"cell": {"a": 7.79, "c": 17.864}, "sites": [["Rb", "6c", 0, 0, 0.3688], ["Np", "9d", 0.5, 0, 0.5], ["Ir", "3a", 0, 0, 0], ["O", "18h", 0.1213, 0.8787, 0.9398], ["O", "18h", 0.1277, 0.8723, 0.1944]], "relaxed_in": "r²SCAN", "before_relaxation": {"source": "a calculated one from the Alexandria database", "space_group": "R-3m", "cell": {"a": 7.849, "c": 18.038}, "sites": [["Rb", "6c", 0, 0, 0.3718], ["Np", "9d", 0.5, 0, 0.5], ["Ir", "3a", 0, 0, 0], ["O", "18h", 0.1213, 0.8787, 0.938], ["O", "18h", 0.1283, 0.8717, 0.1939]]}}, "values": {"formation_energy_eV_per_atom": -2.515, "energy_above_hull_meV_per_atom": 63, "cohesive_energy_eV_per_atom": 5.61, "band_gap_eV": 0.0, "states_at_fermi_level_per_eV_per_atom": 0.17, "unenhanced_sommerfeld_coefficient_mJ_per_K2_per_mol_of_atoms": 0.39, "density_g_per_cm3": 6.72, "volume_Å3_per_atom": 17.39, "magnetic_order": "ferrimagnetic", "kind_of_order_is_decided_in_this_method": false, "net_moment_μB_per_formula_unit": 0.0, "formation_energy_with_spin_orbit_eV_per_atom": -2.576, "band_gap_with_spin_orbit_eV": 0.0, "states_at_fermi_level_with_spin_orbit_per_eV_per_atom": 0.14, "dimensions_of_bonding": 3, "is_polar": false, "nearest_neighbours_Å": {"Ir–O": 1.96, "Np–O": 2.0, "Rb–O": 3.33}, "neighbours": {"Rb": "9 O (6 at 3.33 and 3 at 3.56 Å) [9 more O at 3.97 Å]", "Np": "6 O (2 at 2.00 and 4 at 2.10 Å) [NpO₆ octahedron]", "Ir": "6 O at 1.96 Å [IrO₆ octahedron]", "O1": "1 Ir at 1.96 Å, 1 Np at 2.00 Å and 1 Rb at 3.33 Å", "O2": "2 Np at 2.10 Å (136° apart) and 2 Rb at 3.33 and 3.56 Å"}, "shortest_distances_of_other_pairs_Å": {"Np–Ir": 3.73, "Np–Np": 3.9}, "lowest_mixture_of_other_formulas": [{"formula": "Rb2Np2O7", "space_group": "Imma", "share_of_atoms": 0.611, "formation_energy_eV_per_atom": -2.879, "structure_is_by_analogy": true}, {"formula": "NpO3", "space_group": "I4/mcm", "share_of_atoms": 0.222, "formation_energy_eV_per_atom": -2.971, "structure_is_by_analogy": true}, {"formula": "IrO2", "space_group": "P4_2/mnm", "share_of_atoms": 0.167, "formation_energy_eV_per_atom": -0.949, "structure_is_from": "the Materials Project"}], "energy_above_that_mixture_meV_per_atom": 63}, "notes_on_the_results": {"notes": ["Through its 6 O, Np shares corners with 4 Np (Np–O–Np 136°) and 2 Ir. Through its 6 O, Ir shares corners with 6 Np. That count leaves out Rb.", "The magnetic order is undecided, since the lowest states are too close to rank with confidence.", "In its magnetic order, a distortion shifts atoms by up to 0.03 Å, which is averaged out in the structure that is given. Before that averaging, 2/3 of Np has 6 O (2 at 1.98, 2 at 2.10 and 2 at 2.11 Å) and 1/3 has 6 O (2 at 2.02 and 4 at 2.08 Å); Ir has 6 O (2 at 1.94 and 4 at 1.97 Å).", "Its Fermi level lies about 0.4 eV below a gap of about 0.5 eV, with 1 hole between them for every 18 atoms. r²SCAN puts the filled 5f levels of neptunium too high and the empty ones too low, which can close a gap, and then makes its magnetic order unreliable."]}, "run_times": {"relaxation_and_ground_state": ["The learned potential PET-OMat, first guess at the structure, which DFT may not use (18 atoms): 9 s on 4 vCPUs (AMD EPYC).", "r²SCAN single point, 3 runs (18 atoms): from 27 s (108 k-points, light settings) to 61 s (98 k-points, spin-polarised, light settings) on 4 vCPUs (Intel Xeon), summing to 2.1 min.", "r²SCAN single point, 20 runs (spin-polarised): from 15 s (18 atoms, 108 k-points, light settings) to 16 min (36 atoms, 54 k-points, light settings) on 16 vCPUs, summing to 46 min.", "r²SCAN relaxation, 2 runs (18 atoms, 5×5×5 k-mesh, spin-polarised): 95 s (6 steps) and 6.4 min (9 steps) on 16 vCPUs (Intel Xeon).", "r²SCAN single point with band energies, 2 runs (18 atoms, 336 k-points, spin-polarised): 3.6 min (bands at 239 k-points) and 4.1 min (bands at 21 k-points) on 16 vCPUs (Intel Xeon).", "r²SCAN single point with density of states (18 atoms, 60 k-points, 480-point k-mesh for the density of states, spin-polarised): 55 s on 16 vCPUs (Intel Xeon).", "r²SCAN+SOC single point with density of states (18 atoms, 60 k-points, 480-point k-mesh for the density of states): 4.2 min on 16 vCPUs (AMD EPYC).", "Together these used 18 vCPU-hours."]}}